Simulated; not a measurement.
{"material": "Cu(001) on Pd₂Si(11−21) (Fe₂P structure)", "family": "metal films on silicides and a germanide", "design": {"metal": "Cu(001)", "substrate": "Pd2Si(11-21)"}, "interface": "Cu(001) on Pd₂Si(11−21) (Fe₂P structure)", "metal_structure": "fcc", "model": "A clean film on a clean face, at 0 K. It is strained to a common cell with at least six of its atoms to a layer, and never to a smaller one or a multiple of that, even where the two lattices match, so it usually meets the face at many different sites. The work of adhesion is the work to part them, or twice the metal's surface energy if that is less. The contact angle follows from it by the Young–Dupré equation.", "method": "r²SCAN+rVV10 with PAW at 450 eV, in the DFT code. The learned potential PET-MAD searched for the face's reconstruction and the film's placing, and DFT relaxed the lowest that it found, with the ceramic's lower half held and the film's outer layers rigid. There is no dipole correction. Each material's crystal and surface energy, and an insulator's band edges, were calculated once beforehand, and aren't among this design's timed runs.", "check_against_measurements": {"summary": "No measurement of wetting was found for these crystals, so the values are unchecked. On insulating oxides and halides, the same method's changes were 0.73 J/m² off, against 0.84 for predicting none.", "properties": {}}, "work_of_adhesion_J_per_m2": 2.95, "work_to_part_J_per_m2": 2.95, "work_to_part_before_sides_relax_J_per_m2": 3.17, "work_to_part_by_PET_MAD_J_per_m2": 2.45, "given_back_as_sides_relax_J_per_m2": {"film": 0.1, "ceramic": 0.13}, "contact_angle_degrees": 63, "metal_surface_energy_J_per_m2": 2.02, "ceramic_surface_energy_mean_of_both_faces_J_per_m2": 1.76, "first_layer_above_highest_ceramic_atom_angstrom": 1.67, "first_layer_to_nearest_ceramic_atom": {"Cu–Si": {"least_angstrom": 2.29, "mean_angstrom": 2.68, "film_atoms": 16, "film_atoms_near_the_least": 9, "near_means_within_angstrom": 0.35}, "Cu–Pd": {"least_angstrom": 2.44, "mean_angstrom": 2.6, "film_atoms": 16, "film_atoms_near_the_least": 15, "near_means_within_angstrom": 0.35}}, "in_the_top_angstrom_of_a_cell_of_the_bare_face": "3 Si and 6 Pd", "area_angstrom2": 106.2, "film_principal_strains": [0.0698, -0.021], "angle_as_laid_between_film_shortest_in_plane_bond_and_face_shortest_repeat_degrees": 33.4, "k_mesh": [4, 2, 1], "crystals": ["Pd₂Si is indexed in P-62m, with a = 6.460 Å, c = 3.479 Å, as DFT relaxed it. It started from the Crystallography Open Database's entry 9017376, which PET-MAD relaxed first."], "structure_relaxed_by_PET_MAD": {"cell_angstrom": [[-1.195, 7.239, 0.0], [-14.675, 0.0, 0.0], [0.0, 0.0, 26.23]], "elements": ["Si", "Si", "Pd", "Pd", "Pd", "Pd", "Pd", "Pd", "Pd", "Pd", "Pd", "Pd", "Pd", "Pd", "Si", "Si", "Si", "Si", "Si", "Si", "Pd", "Pd", "Pd", "Pd", "Pd", "Pd", "Pd", "Pd", "Pd", "Pd", "Pd", "Pd", "Si", "Si", "Si", "Si", "Si", "Si", "Pd", "Pd", "Pd", "Pd", "Pd", "Pd", "Pd", "Pd", "Pd", "Pd", "Pd", "Pd", "Si", "Si", "Si", "Si", "Si", "Si", "Pd", "Pd", "Pd", "Pd", "Pd", "Pd", "Pd", "Pd", "Pd", "Pd", "Pd", "Pd", "Si", "Si", "Si", "Si", "Cu", "Cu", "Cu", "Cu", "Cu", "Cu", "Cu", "Cu", "Cu", "Cu", "Cu", "Cu", "Cu", "Cu", "Cu", "Cu", "Cu", "Cu", "Cu", "Cu", "Cu", "Cu", "Cu", "Cu", "Cu", "Cu", "Cu", "Cu", "Cu", "Cu", "Cu", "Cu", "Cu", "Cu", "Cu", "Cu", "Cu", "Cu", "Cu", "Cu", "Cu", "Cu", "Cu", "Cu", "Cu", "Cu", "Cu", "Cu", "Cu", "Cu", "Cu", "Cu", "Cu", "Cu", "Cu", "Cu", "Cu", "Cu", "Cu", "Cu", "Cu", "Cu", "Cu", "Cu"], "positions_angstrom": [[-2.716, 5.429, 5.525], [-10.053, 5.429, 5.525], [-1.208, 7.215, 5.5], [-8.545, 7.215, 5.5], [-5.595, 2.074, 5.972], [-12.932, 2.074, 5.972], [-5.034, 4.941, 5.963], [-12.371, 4.941, 5.963], [-2.824, 3.063, 5.966], [-10.161, 3.063, 5.966], [-2.591, 0.247, 6.527], [-9.928, 0.247, 6.527], [-7.85, 4.726, 6.533], [-15.187, 4.726, 6.533], [-0.731, 2.037, 6.469], [-8.068, 2.037, 6.469], [-6.381, 6.849, 6.421], [-13.719, 6.849, 6.421], [-4.485, 3.353, 7.716], [-11.822, 3.353, 7.716], [-2.925, 5.198, 7.933], [-10.262, 5.198, 7.933], [-7.305, 0.107, 8.315], [-14.642, 0.107, 8.315], [-6.812, 2.895, 8.343], [-14.149, 2.895, 8.343], [-4.584, 0.98, 8.31], [-11.921, 0.98, 8.31], [-2.254, 2.586, 8.727], [-9.591, 2.586, 8.727], [-5.613, 5.437, 8.727], [-12.95, 5.437, 8.727], [-3.669, 7.206, 8.978], [-11.006, 7.206, 8.978], [-0.825, 4.793, 8.978], [-8.162, 4.793, 8.978], [-6.196, 1.361, 10.163], [-13.526, 1.38, 10.136], [-4.575, 3.18, 10.262], [-11.934, 3.246, 10.236], [-2.696, 5.198, 10.774], [-10.256, 5.441, 10.71], [-1.164, 0.83, 10.744], [-8.512, 0.953, 10.807], [-7.548, 6.254, 10.742], [-14.772, 6.241, 10.706], [-7.316, 3.49, 11.028], [-14.672, 3.413, 11.128], [-3.962, 0.456, 11.01], [-11.273, 0.582, 11.003], [-5.308, 5.214, 11.322], [-12.61, 5.297, 11.341], [-2.464, 2.771, 11.436], [-9.793, 2.998, 11.324], [-1.578, 6.458, 12.701], [-8.996, 6.969, 12.865], [-6.224, 1.515, 12.71], [-13.504, 1.185, 12.613], [-4.351, 3.366, 13.128], [-11.746, 3.557, 13.104], [-3.893, 6.047, 13.186], [-11.299, 6.444, 13.182], [-1.714, 4.117, 13.385], [-9.005, 4.632, 13.065], [-6.625, 6.188, 13.304], [-14.018, 5.611, 13.308], [-1.497, 1.292, 13.399], [-8.982, 1.895, 13.435], [-6.803, 3.77, 13.477], [-14.247, 3.133, 13.727], [-3.884, 0.961, 13.406], [-11.343, 1.16, 13.513], [-12.322, 12.436, 15.377], [-11.704, 9.066, 15.561], [-13.066, 6.836, 15.37], [-13.818, 10.336, 15.505], [-15.221, 8.134, 15.279], [-16.676, 5.974, 15.28], [-15.843, 11.787, 15.579], [-17.217, 9.61, 15.607], [-18.766, 7.307, 15.456], [-19.264, 10.903, 15.466], [-20.9, 8.538, 15.401], [-22.369, 6.206, 15.532], [-21.403, 12.1, 15.308], [-22.991, 9.72, 15.394], [-9.764, 7.457, 15.365], [-10.251, 11.168, 15.493], [-9.405, 5.785, 17.208], [-9.951, 9.416, 17.238], [-11.419, 7.167, 17.207], [-12.024, 10.822, 17.249], [-13.49, 8.53, 17.205], [-14.922, 6.378, 17.153], [-14.054, 12.224, 17.2], [-15.507, 9.922, 17.264], [-16.984, 7.663, 17.164], [-17.6, 11.356, 17.251], [-19.074, 9.031, 17.193], [-20.527, 6.725, 17.15], [-19.656, 12.669, 17.147], [-21.126, 10.358, 17.142], [-22.604, 8.055, 17.193], [-23.157, 11.682, 17.192], [-12.317, 12.63, 18.949], [-11.72, 9.01, 18.949], [-13.181, 6.748, 18.949], [-13.778, 10.368, 18.949], [-15.239, 8.106, 18.949], [-16.7, 5.843, 18.949], [-15.836, 11.725, 18.949], [-17.298, 9.463, 18.949], [-18.758, 7.201, 18.949], [-19.356, 10.82, 18.949], [-20.817, 8.558, 18.949], [-22.278, 6.296, 18.949], [-21.414, 12.178, 18.949], [-22.875, 9.916, 18.949], [-9.662, 7.653, 18.949], [-10.259, 11.273, 18.949], [-9.363, 5.843, 20.73], [-9.96, 9.463, 20.73], [-11.421, 7.201, 20.73], [-12.018, 10.82, 20.73], [-13.479, 8.558, 20.73], [-14.94, 6.296, 20.73], [-14.077, 12.178, 20.73], [-15.538, 9.916, 20.73], [-16.999, 7.653, 20.73], [-17.596, 11.273, 20.73], [-19.057, 9.011, 20.73], [-20.518, 6.748, 20.73], [-19.654, 12.63, 20.73], [-21.115, 10.368, 20.73], [-22.576, 8.106, 20.73], [-23.174, 11.725, 20.73]]}, "structure_relaxed_by_DFT": {"cell_angstrom": [[-1.195, 7.239, 0.0], [-14.675, 0.0, 0.0], [0.0, 0.0, 26.23]], "elements": ["Si", "Si", "Pd", "Pd", "Pd", "Pd", "Pd", "Pd", "Pd", "Pd", "Pd", "Pd", "Pd", "Pd", "Si", "Si", "Si", "Si", "Si", "Si", "Pd", "Pd", "Pd", "Pd", "Pd", "Pd", "Pd", "Pd", "Pd", "Pd", "Pd", "Pd", "Si", "Si", "Si", "Si", "Si", "Si", "Pd", "Pd", "Pd", "Pd", "Pd", "Pd", "Pd", "Pd", "Pd", "Pd", "Pd", "Pd", "Si", "Si", "Si", "Si", "Si", "Si", "Pd", "Pd", "Pd", "Pd", "Pd", "Pd", "Pd", "Pd", "Pd", "Pd", "Pd", "Pd", "Si", "Si", "Si", "Si", "Cu", "Cu", "Cu", "Cu", "Cu", "Cu", "Cu", "Cu", "Cu", "Cu", "Cu", "Cu", "Cu", "Cu", "Cu", "Cu", "Cu", "Cu", "Cu", "Cu", "Cu", "Cu", "Cu", "Cu", "Cu", "Cu", "Cu", "Cu", "Cu", "Cu", "Cu", "Cu", "Cu", "Cu", "Cu", "Cu", "Cu", "Cu", "Cu", "Cu", "Cu", "Cu", "Cu", "Cu", "Cu", "Cu", "Cu", "Cu", "Cu", "Cu", "Cu", "Cu", "Cu", "Cu", "Cu", "Cu", "Cu", "Cu", "Cu", "Cu", "Cu", "Cu", "Cu", "Cu"], "positions_angstrom": [[-2.716, 5.429, 5.525], [-10.053, 5.429, 5.525], [-1.208, 7.215, 5.5], [-8.545, 7.215, 5.5], [-5.595, 2.074, 5.972], [-12.932, 2.074, 5.972], [-5.034, 4.941, 5.963], [-12.371, 4.941, 5.963], [-2.824, 3.063, 5.966], [-10.161, 3.063, 5.966], [-2.591, 0.247, 6.527], [-9.928, 0.247, 6.527], [-7.85, 4.726, 6.533], [-15.187, 4.726, 6.533], [-0.731, 2.037, 6.469], [-8.068, 2.037, 6.469], [-6.381, 6.849, 6.421], [-13.719, 6.849, 6.421], [-4.485, 3.353, 7.716], [-11.822, 3.353, 7.716], [-2.925, 5.198, 7.933], [-10.262, 5.198, 7.933], [-7.305, 0.107, 8.315], [-14.642, 0.107, 8.315], [-6.812, 2.895, 8.343], [-14.149, 2.895, 8.343], [-4.584, 0.98, 8.31], [-11.921, 0.98, 8.31], [-2.254, 2.586, 8.727], [-9.591, 2.586, 8.727], [-5.613, 5.437, 8.727], [-12.95, 5.437, 8.727], [-3.669, 7.206, 8.978], [-11.006, 7.206, 8.978], [-0.825, 4.793, 8.978], [-8.162, 4.793, 8.978], [-6.2, 1.352, 10.136], [-13.523, 1.378, 10.124], [-4.583, 3.18, 10.234], [-11.932, 3.252, 10.211], [-2.618, 5.105, 10.772], [-10.267, 5.474, 10.719], [-1.153, 0.795, 10.741], [-8.506, 0.976, 10.788], [-7.541, 6.258, 10.733], [-14.751, 6.242, 10.698], [-7.33, 3.504, 11.02], [-14.685, 3.392, 11.127], [-3.954, 0.448, 11.011], [-11.255, 0.589, 10.989], [-5.313, 5.202, 11.289], [-12.596, 5.308, 11.299], [-2.483, 2.711, 11.42], [-9.797, 3.024, 11.292], [-1.556, 6.42, 12.682], [-8.998, 6.984, 12.821], [-6.224, 1.512, 12.635], [-13.491, 1.153, 12.594], [-4.367, 3.397, 13.078], [-11.71, 3.592, 13.052], [-3.894, 6.059, 13.1], [-11.306, 6.475, 13.17], [-1.726, 4.084, 13.361], [-8.99, 4.655, 13.048], [-6.609, 6.216, 13.286], [-13.997, 5.524, 13.261], [-1.477, 1.262, 13.383], [-8.976, 1.91, 13.397], [-6.786, 3.786, 13.423], [-14.268, 3.08, 13.702], [-3.866, 1.008, 13.369], [-11.332, 1.207, 13.459], [-12.336, 12.441, 15.317], [-11.693, 9.058, 15.498], [-13.083, 6.852, 15.288], [-13.807, 10.332, 15.428], [-15.245, 8.153, 15.234], [-16.687, 5.979, 15.192], [-15.849, 11.771, 15.519], [-17.247, 9.607, 15.561], [-18.792, 7.275, 15.387], [-19.286, 10.881, 15.407], [-20.919, 8.509, 15.328], [-22.388, 6.184, 15.473], [-21.415, 12.079, 15.258], [-22.966, 9.756, 15.34], [-9.741, 7.466, 15.314], [-10.264, 11.163, 15.441], [-9.412, 5.776, 17.134], [-9.95, 9.412, 17.154], [-11.425, 7.155, 17.112], [-12.034, 10.817, 17.163], [-13.497, 8.523, 17.121], [-14.929, 6.372, 17.061], [-14.065, 12.219, 17.12], [-15.516, 9.901, 17.181], [-17.001, 7.646, 17.083], [-17.607, 11.362, 17.165], [-19.087, 9.01, 17.126], [-20.541, 6.717, 17.078], [-19.663, 12.66, 17.069], [-21.126, 10.343, 17.065], [-22.61, 8.055, 17.109], [-23.164, 11.675, 17.12], [-12.323, 12.622, 18.847], [-11.726, 9.003, 18.847], [-13.187, 6.74, 18.847], [-13.784, 10.36, 18.847], [-15.245, 8.098, 18.847], [-16.706, 5.836, 18.847], [-15.842, 11.718, 18.847], [-17.303, 9.455, 18.847], [-18.764, 7.193, 18.847], [-19.362, 10.813, 18.847], [-20.823, 8.55, 18.847], [-22.284, 6.288, 18.847], [-21.42, 12.17, 18.847], [-22.881, 9.908, 18.847], [-9.667, 7.646, 18.847], [-10.265, 11.265, 18.847], [-9.369, 5.836, 20.628], [-9.966, 9.455, 20.628], [-11.427, 7.193, 20.628], [-12.024, 10.813, 20.628], [-13.485, 8.55, 20.628], [-14.946, 6.288, 20.628], [-14.083, 12.17, 20.628], [-15.544, 9.908, 20.628], [-17.005, 7.646, 20.628], [-17.602, 11.265, 20.628], [-19.063, 9.003, 20.628], [-20.524, 6.741, 20.628], [-19.66, 12.623, 20.628], [-21.121, 10.36, 20.628], [-22.582, 8.098, 20.628], [-23.18, 11.718, 20.628]]}, "notes_on_the_results": {"warnings": ["The ceramic's top, from which the height is taken, is at its highest Si, and 0.25 Å above the bare face's. Of the atoms in its outer 1 Å, 2 of 6 Si have risen by 0.12 to 0.25 Å, 2 of 12 Pd have risen by 0.16 to 0.21 Å, 1 of 6 Si has sunk by 0.15 Å and 1 of 12 Pd has sunk by 0.10 Å. The rest have kept their heights within 0.1 Å."]}, "run_times": ["search of a film's placings with PET-MAD (136 atoms): 177 s on 16 vCPUs (AMD EPYC).", "r²SCAN+rVV10 relaxation of a slab, 5 runs (64 to 136 atoms): 61 to 717 s each on 16 vCPUs (AMD EPYC, Intel Xeon)."]}